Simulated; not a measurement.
{"material": "Cd(0001) on Mo-ended SrMoO₃(001) (cubic perovskite structure)", "family": "metal films on metallic oxides", "design": {"metal": "Cd(0001)", "substrate": "SrMoO3(001):Mo"}, "interface": "Cd(0001) on Mo-ended SrMoO₃(001) (cubic perovskite structure)", "metal_structure": "hcp", "model": "A clean film on a clean face, at 0 K. It is strained to a common cell with at least six of its atoms to a layer, and never to a smaller one or a multiple of that, even where the two lattices match, so it usually meets the face at many different sites. The work of adhesion is the work to part them, or twice the metal's surface energy if that is less. The contact angle follows from it by the Young–Dupré equation.", "method": "r²SCAN+rVV10 with PAW at 450 eV, in the DFT code. The learned potential PET-MAD searched for the face's reconstruction and the film's placing, and DFT relaxed the lowest that it found, with the ceramic's lower half held and the film's outer layers rigid. There is no dipole correction. Each material's crystal and surface energy, and an insulator's band edges, were calculated once beforehand, and aren't among this design's timed runs.", "check_against_measurements": {"summary": "No measurement of wetting was found for these crystals, so the values are unchecked. On insulating oxides and halides, the same method's changes were 0.73 J/m² off, against 0.84 for predicting none.", "properties": {}}, "warnings": ["This face's ending names its highest atoms, or an ionic crystal's highest cation, which needn't make up its whole outer plane."], "caution": "Some of these results are doubtful; see the notes after them.", "work_of_adhesion_J_per_m2": 0.92, "work_to_part_J_per_m2": 1.1, "work_to_part_before_sides_relax_J_per_m2": 1.26, "work_to_part_by_PET_MAD_J_per_m2": 0.61, "contact_angle_degrees": 0, "metal_surface_energy_J_per_m2": 0.46, "ceramic_surface_energy_mean_of_both_faces_J_per_m2": 1.56, "first_layer_above_highest_ceramic_atom_angstrom": 2.71, "first_layer_to_nearest_ceramic_atom": {"Cd–Sr": {"least_angstrom": 4.5, "mean_angstrom": 4.82}, "Cd–O": {"least_angstrom": 2.66, "mean_angstrom": 2.99}, "Cd–Mo": {"least_angstrom": 2.99, "mean_angstrom": 3.19}}, "in_the_top_angstrom_of_a_cell_of_the_bare_face": "2 O and 1 Mo", "area_angstrom2": 94.1, "film_principal_strains": [0.049, -0.0204], "angle_as_laid_between_film_shortest_in_plane_bond_and_face_shortest_repeat_degrees": 0.0, "k_mesh": [3, 3, 1], "crystals": ["SrMoO₃ is indexed in Pm-3m, with a = 3.961 Å, as DFT relaxed it. It started from the Materials Project's entry mp-18747, which PET-MAD relaxed first."], "structure_relaxed_by_PET_MAD": {"cell_angstrom": [[3.961, 7.922, 0.0], [-7.922, 7.922, 0.0], [0.0, 0.0, 32.072]], "elements": ["Sr", "Sr", "Sr", "Sr", "Sr", "Sr", "O", "O", "O", "O", "O", "O", "Mo", "Mo", "Mo", "Mo", "Mo", "Mo", "O", "O", "O", "O", "O", "O", "O", "O", "O", "O", "O", "O", "Sr", "Sr", "Sr", "Sr", "Sr", "Sr", "O", "O", "O", "O", "O", "O", "Mo", "Mo", "Mo", "Mo", "Mo", "Mo", "O", "O", "O", "O", "O", "O", "O", "O", "O", "O", "O", "O", "Sr", "Sr", "Sr", "Sr", "Sr", "Sr", "O", "O", "O", "O", "O", "O", "Mo", "Mo", "Mo", "Mo", "Mo", "Mo", "O", "O", "O", "O", "O", "O", "O", "O", "O", "O", "O", "O", "Cd", "Cd", "Cd", "Cd", "Cd", "Cd", "Cd", "Cd", "Cd", "Cd", "Cd", "Cd", "Cd", "Cd", "Cd", "Cd", "Cd", "Cd", "Cd", "Cd", "Cd", "Cd", "Cd", "Cd", "Cd", "Cd", "Cd", "Cd", "Cd", "Cd", "Cd", "Cd", "Cd", "Cd", "Cd", "Cd", "Cd", "Cd", "Cd", "Cd", "Cd", "Cd", "Cd", "Cd", "Cd", "Cd", "Cd", "Cd"], "positions_angstrom": [[-1.969, 5.946, 5.728], [-1.969, 9.906, 5.728], [-5.93, 5.946, 5.728], [-5.93, 9.906, 5.728], [1.992, 5.946, 5.728], [-1.969, 1.985, 5.728], [-0.004, 11.882, 5.5], [-3.965, 7.921, 5.5], [-3.965, 11.882, 5.5], [3.957, 7.921, 5.5], [-0.004, 3.96, 5.5], [-0.004, 7.921, 5.5], [-3.962, 3.962, 7.504], [-3.962, 7.923, 7.504], [-3.961, 11.884, 7.504], [-0.0, 0.001, 7.504], [-0.0, 3.962, 7.504], [-0.0, 7.923, 7.504], [-1.981, 3.962, 7.519], [-1.981, 7.923, 7.519], [-1.981, 11.884, 7.519], [-5.942, 7.923, 7.519], [1.98, 3.962, 7.519], [1.98, 7.923, 7.519], [-3.961, 5.942, 7.52], [-3.961, 9.903, 7.52], [-3.961, 13.864, 7.52], [0.0, 1.981, 7.52], [0.0, 5.942, 7.52], [0.0, 9.903, 7.52], [-1.98, 5.941, 9.514], [-1.98, 9.902, 9.514], [-5.941, 5.941, 9.514], [-5.941, 9.902, 9.514], [1.98, 5.941, 9.514], [-1.98, 1.98, 9.514], [-3.961, 3.961, 9.514], [-3.961, 7.922, 9.514], [-3.961, 11.883, 9.514], [0.0, 0.0, 9.514], [-0.0, 3.961, 9.514], [-0.0, 7.922, 9.514], [-3.961, 3.96, 11.474], [-3.961, 7.923, 11.48], [-3.96, 11.881, 11.478], [-0.001, 0.003, 11.476], [-0.001, 3.96, 11.48], [0.0, 7.923, 11.474], [-1.98, 3.962, 11.463], [-1.98, 7.922, 11.464], [-1.98, 11.883, 11.462], [-5.941, 7.923, 11.469], [1.981, 3.962, 11.471], [1.981, 7.923, 11.457], [-3.96, 5.942, 11.465], [-3.956, 9.901, 11.46], [-3.958, 13.863, 11.474], [0.002, 1.982, 11.458], [0.005, 5.94, 11.466], [0.003, 9.902, 11.46], [-1.992, 5.939, 13.617], [-2.011, 9.898, 13.624], [-5.935, 5.938, 13.603], [-5.941, 9.912, 13.642], [1.975, 5.942, 13.598], [-1.962, 1.99, 13.623], [-3.961, 3.966, 13.449], [-3.952, 7.93, 13.464], [-3.949, 11.86, 13.457], [-7.938, 7.947, 13.453], [-0.011, 3.951, 13.464], [0.006, 7.923, 13.445], [-3.963, 3.945, 15.437], [-3.962, 7.896, 15.468], [-3.951, 11.915, 15.457], [-7.926, 7.914, 15.44], [-0.008, 4.0, 15.468], [0.0, 7.931, 15.424], [-1.986, 3.962, 15.408], [-1.977, 7.922, 15.397], [-1.979, 11.881, 15.397], [-5.948, 7.891, 15.382], [-5.938, 11.94, 15.388], [1.979, 7.929, 15.389], [-3.959, 5.936, 15.383], [-3.982, 9.902, 15.426], [-3.953, 13.874, 15.36], [0.024, 1.992, 15.422], [-0.01, 5.956, 15.375], [-0.002, 9.901, 15.399], [-3.084, 12.637, 18.275], [-1.392, 10.047, 18.402], [0.237, 7.366, 18.408], [-6.019, 12.583, 18.004], [-4.332, 9.982, 18.024], [-2.701, 7.401, 18.213], [-1.026, 4.698, 18.296], [-7.436, 9.973, 18.045], [-5.736, 7.398, 18.077], [-4.024, 4.75, 18.313], [1.515, 10.019, 18.447], [-4.745, 15.263, 18.347], [-4.656, 13.478, 20.988], [-3.023, 10.884, 21.024], [-1.365, 8.232, 21.054], [0.305, 5.541, 21.048], [-5.972, 10.85, 20.792], [-4.335, 8.258, 21.024], [-2.678, 5.6, 20.957], [-0.994, 2.916, 21.048], [-7.281, 8.224, 21.048], [-1.686, 13.543, 20.873], [-0.031, 10.882, 21.152], [1.627, 8.186, 21.068], [-3.058, 12.636, 23.786], [-1.408, 9.995, 23.786], [0.243, 7.354, 23.786], [-6.029, 12.636, 23.786], [-4.378, 9.995, 23.786], [-2.728, 7.354, 23.786], [-1.078, 4.714, 23.786], [-7.349, 9.995, 23.786], [-5.699, 7.354, 23.786], [-4.048, 4.714, 23.786], [1.563, 9.995, 23.786], [-4.708, 15.276, 23.786], [-4.598, 13.516, 26.572], [-2.948, 10.875, 26.572], [-1.298, 8.235, 26.572], [0.353, 5.594, 26.572], [-5.919, 10.875, 26.572], [-4.268, 8.235, 26.572], [-2.618, 5.594, 26.572], [-0.968, 2.953, 26.572], [-7.239, 8.235, 26.572], [-1.628, 13.516, 26.572], [0.023, 10.875, 26.572], [1.673, 8.235, 26.572]]}, "structure_relaxed_by_DFT": {"cell_angstrom": [[3.961, 7.922, 0.0], [-7.922, 7.922, 0.0], [0.0, 0.0, 32.072]], "elements": ["Sr", "Sr", "Sr", "Sr", "Sr", "Sr", "O", "O", "O", "O", "O", "O", "Mo", "Mo", "Mo", "Mo", "Mo", "Mo", "O", "O", "O", "O", "O", "O", "O", "O", "O", "O", "O", "O", "Sr", "Sr", "Sr", "Sr", "Sr", "Sr", "O", "O", "O", "O", "O", "O", "Mo", "Mo", "Mo", "Mo", "Mo", "Mo", "O", "O", "O", "O", "O", "O", "O", "O", "O", "O", "O", "O", "Sr", "Sr", "Sr", "Sr", "Sr", "Sr", "O", "O", "O", "O", "O", "O", "Mo", "Mo", "Mo", "Mo", "Mo", "Mo", "O", "O", "O", "O", "O", "O", "O", "O", "O", "O", "O", "O", "Cd", "Cd", "Cd", "Cd", "Cd", "Cd", "Cd", "Cd", "Cd", "Cd", "Cd", "Cd", "Cd", "Cd", "Cd", "Cd", "Cd", "Cd", "Cd", "Cd", "Cd", "Cd", "Cd", "Cd", "Cd", "Cd", "Cd", "Cd", "Cd", "Cd", "Cd", "Cd", "Cd", "Cd", "Cd", "Cd", "Cd", "Cd", "Cd", "Cd", "Cd", "Cd", "Cd", "Cd", "Cd", "Cd", "Cd", "Cd"], "positions_angstrom": [[-1.969, 5.946, 5.728], [-1.969, 9.906, 5.728], [-5.93, 5.946, 5.728], [-5.93, 9.906, 5.728], [1.992, 5.946, 5.728], [-1.969, 1.985, 5.728], [-0.004, 11.882, 5.5], [-3.965, 7.921, 5.5], [-3.965, 11.882, 5.5], [3.957, 7.921, 5.5], [-0.004, 3.96, 5.5], [-0.004, 7.921, 5.5], [-3.962, 3.962, 7.504], [-3.962, 7.923, 7.504], [-3.961, 11.884, 7.504], [-0.0, 0.001, 7.504], [-0.0, 3.962, 7.504], [-0.0, 7.923, 7.504], [-1.981, 3.962, 7.519], [-1.981, 7.923, 7.519], [-1.981, 11.884, 7.519], [-5.942, 7.923, 7.519], [1.98, 3.962, 7.519], [1.98, 7.923, 7.519], [-3.961, 5.942, 7.52], [-3.961, 9.903, 7.52], [-3.961, 13.864, 7.52], [0.0, 1.981, 7.52], [0.0, 5.942, 7.52], [0.0, 9.903, 7.52], [-1.98, 5.941, 9.514], [-1.98, 9.902, 9.514], [-5.941, 5.941, 9.514], [-5.941, 9.902, 9.514], [1.98, 5.941, 9.514], [-1.98, 1.98, 9.514], [-3.961, 3.961, 9.514], [-3.961, 7.922, 9.514], [-3.961, 11.883, 9.514], [0.0, 0.0, 9.514], [0.0, 3.961, 9.514], [0.0, 7.922, 9.514], [-3.961, 3.962, 11.466], [-3.96, 7.922, 11.468], [-3.958, 11.882, 11.467], [-0.001, 0.002, 11.466], [-0.0, 3.962, 11.47], [0.002, 7.922, 11.464], [-1.981, 3.962, 11.453], [-1.979, 7.922, 11.452], [-1.979, 11.883, 11.448], [-5.941, 7.924, 11.46], [1.982, 3.96, 11.459], [1.98, 7.923, 11.446], [-3.962, 5.942, 11.447], [-3.959, 9.902, 11.457], [-3.96, 13.864, 11.452], [-0.001, 1.982, 11.456], [0.002, 5.942, 11.448], [0.001, 9.903, 11.456], [-1.982, 5.941, 13.595], [-1.99, 9.897, 13.593], [-5.935, 5.945, 13.587], [-5.939, 9.907, 13.61], [1.98, 5.944, 13.583], [-1.969, 1.988, 13.593], [-3.963, 3.974, 13.42], [-3.948, 7.908, 13.427], [-3.944, 11.889, 13.42], [-7.94, 7.923, 13.422], [-0.009, 3.974, 13.428], [0.009, 7.912, 13.418], [-3.962, 3.956, 15.42], [-3.953, 7.901, 15.444], [-3.946, 11.902, 15.428], [-7.93, 7.912, 15.426], [-0.008, 3.988, 15.444], [0.004, 7.925, 15.413], [-1.99, 3.958, 15.381], [-1.965, 7.922, 15.378], [-1.973, 11.877, 15.373], [-5.95, 7.904, 15.368], [-5.932, 11.915, 15.366], [1.977, 7.932, 15.371], [-3.959, 5.937, 15.378], [-3.968, 9.898, 15.369], [-3.956, 13.872, 15.366], [0.014, 1.987, 15.374], [-0.002, 5.953, 15.373], [-0.001, 9.901, 15.361], [-3.068, 12.63, 18.228], [-1.369, 9.999, 18.148], [0.247, 7.36, 18.349], [-6.018, 12.654, 17.921], [-4.344, 9.979, 18.004], [-2.702, 7.344, 18.173], [-1.049, 4.712, 18.233], [-7.364, 9.986, 17.994], [-5.714, 7.342, 17.986], [-4.031, 4.707, 18.317], [1.558, 9.99, 18.17], [-4.712, 15.276, 18.313], [-4.658, 13.493, 20.933], [-3.005, 10.859, 20.914], [-1.379, 8.239, 20.936], [0.306, 5.568, 20.963], [-5.967, 10.863, 20.775], [-4.345, 8.247, 20.947], [-2.682, 5.591, 20.933], [-1.001, 2.929, 20.896], [-7.282, 8.237, 20.982], [-1.694, 13.529, 20.872], [-0.021, 10.842, 20.979], [1.626, 8.222, 20.959], [-3.068, 12.635, 23.641], [-1.417, 9.994, 23.641], [0.233, 7.354, 23.641], [-6.038, 12.635, 23.641], [-4.388, 9.994, 23.641], [-2.738, 7.354, 23.641], [-1.087, 4.713, 23.641], [-7.359, 9.994, 23.641], [-5.708, 7.354, 23.641], [-4.058, 4.713, 23.641], [1.553, 9.994, 23.641], [-4.718, 15.276, 23.641], [-4.608, 13.515, 26.426], [-2.958, 10.875, 26.426], [-1.307, 8.234, 26.426], [0.343, 5.593, 26.426], [-5.928, 10.875, 26.426], [-4.278, 8.234, 26.426], [-2.628, 5.593, 26.426], [-0.977, 2.953, 26.426], [-7.249, 8.234, 26.426], [-1.637, 13.515, 26.426], [0.013, 10.875, 26.426], [1.664, 8.234, 26.426]]}, "work_of_adhesion_is_capped": "The calculated work to part is larger than the metal's own work of cohesion, so the work of adhesion is the latter. The work to part is the interface's, and a margin of under about 0.1 J/m² doesn't settle which would break first.", "notes_on_the_results": {"known_limit": "There is no Hubbard U, and no spin unless the metal is a magnet, so the oxide's metal ions at the cut face may be poorly described. "}, "run_times": ["search of a film's placings with PET-MAD (138 atoms): 60 s on 16 vCPUs (Intel Xeon).", "r²SCAN+rVV10 relaxation of a slab, 5 runs (48 to 138 atoms): 76 to 522 s each on 16 vCPUs (AMD EPYC)."]}